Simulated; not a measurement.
{"formula": "Ag2Cr2O7", "space_group": "P-1", "property": "orbital make-up of the electronic states", "method": {"name": "r²SCAN, with Löwdin's projections of the states", "program": "our DFT code", "known_error": "In our tests on 61 crystals, our DFT code and VASP agreed within 0.05 eV on a centre and 1 point on a share nine times in ten, but another choice of orbitals often changes a share by 10 to 60% of itself, and typically moves a centre by 0.1 eV, or by 0.3 for an early metal's d and 0.7 for a metal's p."}, "notes": ["Our DFT code projects the states on free atoms' orbitals, made orthogonal by Löwdin's method, and our own script averages over energy, so counts and shares are approximate.", "A shell's centre is the mean energy of the middle 80% of its filled states, over all its element's atoms, and its marks are the means around their 10% and 90% points. Its count includes its share of the bonds, so a formally empty shell has one too.", "What a shell has below the lowest energy that is counted, as in the 2s bands of N, O and F, is left out, so its count can be short.", "Energies are from the valence-band top, and states are counted down to −12 eV. A shell may have gaps between its marks, so its centre is a mean and needn't be a level. Weight in a distant band can pull a mark far out, and the centre too.", "The shares of the highest filled and the lowest empty state are means over any states that are degenerate with them. Those within 0.3 eV can differ, since a flatter band nearby can outweigh that state.", "The rest of the states lies in shells that aren't named, such as most elements' outer s, or in no orbital, as between the atoms. Most metals' empty p shells aren't projected on, so their neighbours' counts and shares take in part of that weight.", "The remaining notes are on the crystal's structure and ground state.", "A crystal with this formula and space group has been made, but this one began from another, predicted structure, and needn't have the same arrangement of atoms.", "The gap in r²SCAN is typically 20 to 30% too narrow, by our tests."], "caution": "The crystal's structure or ground state is in some doubt; see the notes after the results.", "structure": {"cell": {"a": 6.791, "b": 6.983, "c": 7.046, "alpha": 66.88, "beta": 81.02, "gamma": 81.09}, "sites": [["Ag", "2i", 0.0636, 0.2349, 0.2458], ["Ag", "2i", 0.3572, 0.4065, 0.7275], ["Cr", "2i", 0.1324, 0.729, 0.2455], ["Cr", "2i", 0.406, 0.8736, 0.8158], ["O", "2i", -0.0172, 0.6178, 0.1671], ["O", "2i", 0.0125, 0.8549, 0.3854], ["O", "2i", 0.2524, 0.9105, 0.0274], ["O", "2i", 0.2826, 0.745, 0.7323], ["O", "2i", 0.304, 0.5548, 0.369], ["O", "2i", 0.4403, 0.1052, 0.6522], ["O", "2i", 0.3842, 0.2617, 0.0973]], "relaxed_in": "r²SCAN", "starting_structure": "a calculated one from the Alexandria database"}, "values": {"filled_shells": {"Ag 4d": {"electrons_per_atom": 9.7, "centre_eV": -1.59, "lower_mark_eV": -3.8, "upper_mark_eV": -0.4}, "Cr 3d": {"electrons_per_atom": 3.9, "centre_eV": -4.62, "lower_mark_eV": -5.7, "upper_mark_eV": -1.5}, "O 2p": {"electrons_per_atom": 4.7, "centre_eV": -3.53, "lower_mark_eV": -5.4, "upper_mark_eV": -1.2}}, "shares_within_0.3_eV_of_the_valence_band_top_percent": {"Ag 4d": 55, "O 2p": 36, "Cr 3d": 6, "the rest": 3}, "shares_within_0.3_eV_of_the_conduction_band_bottom_percent": {"Cr 3d": 55, "O 2p": 33, "Ag 4d": 3, "the rest": 9}, "shares_of_the_highest_filled_state_percent": {"Ag 4d": 54, "O 2p": 39, "Cr 3d": 4, "the rest": 2}, "shares_of_the_lowest_empty_state_percent": {"Cr 3d": 57, "O 2p": 29, "Ag 4d": 1, "the rest": 12}}, "ground_state": {"method": "r²SCAN", "program": "our DFT code", "energy_above_hull_meV_per_atom": 0, "magnetic_order": "none"}, "notes_on_the_results": {"notes": ["The remaining notes are on the crystal's structure and ground state.", "The crystal's relaxation moved far from the starting structure."]}, "run_times": {"this_property": ["Our DFT code, r²SCAN single point with density of states (22 atoms, 4×4×4 k-mesh, 9×9×9 k-mesh for the density of states): 47 s on 16 vCPUs (AMD EPYC)."]}}